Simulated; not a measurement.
{"material": "amorphous ErYO₃ on 4H-SiC", "family": "amorphous insulators on GaN and silicon carbide", "design": {"channel": "4H-SiC", "host": "Y", "guest": "Er", "share": 0.5, "nitrogen": 0}, "what": "one periodic stack of partly crystallised ErYO₃ and 4H-SiC(0001), with two interfaces", "formula": "Er18Y18C120H24O66Si120", "method": "Quenched from the melt with the learned potential PET-MAD, and partly relaxed in r²SCAN (our DFT code) with the channel's inner planes held. The barriers use this stack's line-up, HSE06 edges for the channel, and dielectric-dependent PBE0 edges for the vibrating glass. The channel is two mirrored halves, whose backs are capped with hydrogen and face each other across a gap.", "check_against_measurements": {"summary": "Barriers for holes were compared with 18 photoemission values from three groups, mostly of simple oxides on GaN. A change of insulator within one group's values was 0.63 eV off, against 1.03 eV for predicting no change, but among the metal oxides alone it was hardly better than predicting no change. Barriers for electrons failed the same check (1.6 eV off, no better than no change), and oxynitrides, the interface's own dipole and the other properties are unchecked.", "properties": {"barrier for holes": {"bar": "missed, with an error in a change of 0.63 eV, where 0.5 was allowed and predicting no change gives 1.03", "least_change_taken_as_resolved": "0.65 eV"}}, "failed": {"barrier for electrons": "an error in a change of 1.63 eV, against a bar of 0.50 and 1.60 for predicting no change"}}, "known_limit": "Against 12 measured cases on GaN and SiC, ten of this method's conduction edges were within about 0.8 eV, as often high as low. MgO's was about 3 eV too low, and that of an oxide of Al and Ti 1.5 eV too high. So a change in the barrier for electrons between insulators was no better than predicting none. Where our DFT code holds a lanthanide's 4f shell in the core, it uses pslibrary's PAW files with an added f projector. That projector was set by agreement with VASP, so a repeat in VASP isn't wholly independent.", "caveats": ["The learned potential treated Er as Y. DFT has Er with its 4f shell in the core, so the edges leave out any 4f levels.", "By our own rule, a cell is partly crystallised if its cations' strongest Bragg peak is over half a perfect crystal's. Glassy ones have 0.15 to 0.4 of it, and some lie between.", "The hybrid's gaps of these glasses can miss those of real films by about 2 eV either way. Silica's is 9.9 eV against a measured 8.9 (Afanas'ev and Stesmans, 2000), and MgO's barriers on GaN are 2.3 eV for holes and 0.1 for electrons, against a measured 1.2 and 2.8 (Supardan and colleagues, 2019)."], "caution": "Some of these results are doubtful; see the notes after them.", "quench_ps": 13.8, "partly_crystallised": true, "strongest_bragg_peak_of_the_cations": 0.604, "barriers_ev": {"electrons": -0.615, "holes": 2.899}, "r2scan_gap_at_one_k_point_ev": 2.063, "largest_force_left_ev_angstrom": 0.105, "structure_from_learned_potential": {"lattice_angstrom": [[9.228, 5.328, 0.0], [-9.228, 5.328, 0.0], [0.0, 0.0, 45.124]], "sites_fractional": [["Si", 0.0043, 0.5049, 0.6067], ["Si", 0.1706, 0.8388, 0.6075], ["Si", 0.0029, 0.0048, 0.6064], ["Si", 0.1685, 0.3374, 0.6067], ["Si", 0.3353, 0.6741, 0.6068], ["Si", 0.3363, 0.17, 0.6085], ["Si", 0.5002, 0.5012, 0.6097], ["Si", 0.6685, 0.8368, 0.607], ["Si", 0.5046, 0.0022, 0.6073], ["Si", 0.6709, 0.3341, 0.6093], ["Si", 0.8356, 0.6705, 0.6085], ["Si", 0.8391, 0.167, 0.6077], ["C", 0.1685, 0.6717, 0.5928], ["C", 0.3375, 0.0038, 0.5938], ["C", 0.1704, 0.1709, 0.5933], ["C", 0.3362, 0.5046, 0.5942], ["C", 0.5024, 0.8367, 0.5928], ["C", 0.5045, 0.3365, 0.595], ["C", 0.6676, 0.6673, 0.5945], ["C", 0.8357, 0.0016, 0.5928], ["C", 0.6714, 0.1692, 0.5943], ["C", 0.8344, 0.5025, 0.5945], ["C", 0.0019, 0.8359, 0.5939], ["C", 0.0015, 0.336, 0.5932], ["Si", 0.1669, 0.6676, 0.5513], ["Si", 0.334, 0.0007, 0.5518], ["Si", 0.1675, 0.1674, 0.5516], ["Si", 0.3342, 0.5009, 0.5519], ["Si", 0.5002, 0.8339, 0.5513], ["Si", 0.5011, 0.3341, 0.5524], ["Si", 0.6666, 0.6662, 0.5522], ["Si", 0.8336, 0.0003, 0.5513], ["Si", 0.6674, 0.1673, 0.552], ["Si", 0.8329, 0.5002, 0.5521], ["Si", 0.0, 0.8334, 0.5518], ["Si", 1.0, 0.3335, 0.5515], ["C", 0.1667, 0.5, 0.5377], ["C", 0.3333, 0.8333, 0.5377], ["C", 0.1667, 1.0, 0.5377], ["C", 0.3333, 0.3333, 0.5377], ["C", 0.5, 0.6667, 0.5377], ["C", 0.5, 0.1667, 0.5377], ["C", 0.6667, 0.5, 0.5377], ["C", 0.8333, 0.8333, 0.5377], ["C", 0.6667, 1.0, 0.5377], ["C", 0.8333, 0.3333, 0.5377], ["C", 0.0, 0.6667, 0.5377], ["C", 0.0, 0.1667, 0.5377], ["Si", 0.1667, 0.5, 0.4957], ["Si", 0.3333, 0.8333, 0.4957], ["Si", 0.1667, 1.0, 0.4957], ["Si", 0.3333, 0.3333, 0.4957], ["Si", 0.5, 0.6667, 0.4957], ["Si", 0.5, 0.1667, 0.4957], ["Si", 0.6667, 0.5, 0.4957], ["Si", 0.8333, 0.8333, 0.4957], ["Si", 0.6667, 1.0, 0.4957], ["Si", 0.8333, 0.3333, 0.4957], ["Si", 0.0, 0.6667, 0.4957], ["Si", 0.0, 0.1667, 0.4957], ["C", 0.1667, 0.6667, 0.4817], ["C", 0.3333, 0.0, 0.4817], ["C", 0.1667, 0.1667, 0.4817], ["C", 0.3333, 0.5, 0.4817], ["C", 0.5, 0.8333, 0.4817], ["C", 0.5, 0.3333, 0.4817], ["C", 0.6667, 0.6667, 0.4817], ["C", 0.8333, 0.0, 0.4817], ["C", 0.6667, 0.1667, 0.4817], ["C", 0.8333, 0.5, 0.4817], ["C", 0.0, 0.8333, 0.4817], ["C", 0.0, 0.3333, 0.4817], ["Si", 0.1667, 0.6667, 0.4399], ["Si", 0.3333, 0.0, 0.4399], ["Si", 0.1667, 0.1667, 0.4399], ["Si", 0.3333, 0.5, 0.4399], ["Si", 0.5, 0.8333, 0.4399], ["Si", 0.5, 0.3333, 0.4399], ["Si", 0.6667, 0.6667, 0.4399], ["Si", 0.8333, 0.0, 0.4399], ["Si", 0.6667, 0.1667, 0.4399], ["Si", 0.8333, 0.5, 0.4399], ["Si", 0.0, 0.8333, 0.4399], ["Si", 0.0, 0.3333, 0.4399], ["C", 1.0, 0.5, 0.4261], ["C", 0.1667, 0.8333, 0.4261], ["C", 0.0, 0.0, 0.4261], ["C", 0.1667, 0.3333, 0.4261], ["C", 0.3333, 0.6667, 0.4261], ["C", 0.3333, 0.1667, 0.4261], ["C", 0.5, 0.5, 0.4261], ["C", 0.6667, 0.8333, 0.4261], ["C", 0.5, 1.0, 0.4261], ["C", 0.6667, 0.3333, 0.4261], ["C", 0.8333, 0.6667, 0.4261], ["C", 0.8333, 0.1667, 0.4261], ["Si", 1.0, 0.5, 0.3841], ["Si", 0.1667, 0.8333, 0.3841], ["Si", 0.0, 0.0, 0.3841], ["Si", 0.1667, 0.3333, 0.3841], ["Si", 0.3333, 0.6667, 0.3841], ["Si", 0.3333, 0.1667, 0.3841], ["Si", 0.5, 0.5, 0.3841], ["Si", 0.6667, 0.8333, 0.3841], ["Si", 0.5, 1.0, 0.3841], ["Si", 0.6667, 0.3333, 0.3841], ["Si", 0.8333, 0.6667, 0.3841], ["Si", 0.8333, 0.1667, 0.3841], ["C", 0.1667, 0.6667, 0.3701], ["C", 0.3333, 0.0, 0.3701], ["C", 0.1667, 0.1667, 0.3701], ["C", 0.3333, 0.5, 0.3701], ["C", 0.5, 0.8333, 0.3701], ["C", 0.5, 0.3333, 0.3701], ["C", 0.6667, 0.6667, 0.3701], ["C", 0.8333, 0.0, 0.3701], ["C", 0.6667, 0.1667, 0.3701], ["C", 0.8333, 0.5, 0.3701], ["C", 0.0, 0.8333, 0.3701], ["C", 0.0, 0.3333, 0.3701], ["H", 0.1667, 0.6667, 0.3464], ["H", 0.3333, 0.0, 0.3464], ["H", 0.1667, 0.1667, 0.3464], ["H", 0.3333, 0.5, 0.3464], ["H", 0.5, 0.8333, 0.3464], ["H", 0.5, 0.3333, 0.3464], ["H", 0.6667, 0.6667, 0.3464], ["H", 0.8333, 0.0, 0.3464], ["H", 0.6667, 0.1667, 0.3464], ["H", 0.8333, 0.5, 0.3464], ["H", 0.0, 0.8333, 0.3464], ["H", 0.0, 0.3333, 0.3464], ["Si", 0.0013, 0.4987, 0.0007], ["Si", 0.1607, 0.8263, 0.9991], ["Si", 0.998, 0.9955, 0.9995], ["Si", 0.1673, 0.3349, 0.9998], ["Si", 0.3339, 0.6692, 0.9998], ["Si", 0.3251, 0.1582, 0.0006], ["Si", 0.4974, 0.5031, 0.9997], ["Si", 0.6653, 0.8393, 0.998], ["Si", 0.494, 0.9991, 0.0002], ["Si", 0.6604, 0.3283, 0.0003], ["Si", 0.8279, 0.6654, 0.9977], ["Si", 0.8358, 0.1675, 1.0], ["C", 0.1654, 0.6648, 0.0144], ["C", 0.3273, 0.9951, 0.0145], ["C", 0.1634, 0.1657, 0.0137], ["C", 0.3321, 0.5007, 0.014], ["C", 0.4997, 0.8356, 0.0137], ["C", 0.4948, 0.3315, 0.0131], ["C", 0.6648, 0.6696, 0.0127], ["C", 0.8328, 1.0, 0.0135], ["C", 0.6658, 0.1651, 0.0136], ["C", 0.8301, 0.4981, 0.0125], ["C", 0.9954, 0.8284, 0.0132], ["C", 0.0003, 0.3327, 0.0143], ["Si", 0.1666, 0.6666, 0.0558], ["Si", 0.3319, 0.9987, 0.0559], ["Si", 0.166, 0.1665, 0.0556], ["Si", 0.3331, 0.5001, 0.0557], ["Si", 0.5002, 0.8338, 0.0555], ["Si", 0.499, 0.3331, 0.0555], ["Si", 0.6667, 0.6678, 0.0551], ["Si", 0.833, 0.9997, 0.0554], ["Si", 0.6667, 0.1663, 0.0556], ["Si", 0.8329, 0.5002, 0.0552], ["Si", 0.9989, 0.8321, 0.0552], ["Si", 0.0003, 0.3331, 0.0559], ["C", 0.1667, 0.5, 0.0696], ["C", 0.3333, 0.8333, 0.0696], ["C", 0.1667, 1.0, 0.0696], ["C", 0.3333, 0.3333, 0.0696], ["C", 0.5, 0.6667, 0.0696], ["C", 0.5, 0.1667, 0.0696], ["C", 0.6667, 0.5, 0.0696], ["C", 0.8333, 0.8333, 0.0696], ["C", 0.6667, 1.0, 0.0696], ["C", 0.8333, 0.3333, 0.0696], ["C", 0.0, 0.6667, 0.0696], ["C", 0.0, 0.1667, 0.0696], ["Si", 0.1667, 0.5, 0.1116], ["Si", 0.3333, 0.8333, 0.1116], ["Si", 0.1667, 1.0, 0.1116], ["Si", 0.3333, 0.3333, 0.1116], ["Si", 0.5, 0.6667, 0.1116], ["Si", 0.5, 0.1667, 0.1116], ["Si", 0.6667, 0.5, 0.1116], ["Si", 0.8333, 0.8333, 0.1116], ["Si", 0.6667, 1.0, 0.1116], ["Si", 0.8333, 0.3333, 0.1116], ["Si", 0.0, 0.6667, 0.1116], ["Si", 0.0, 0.1667, 0.1116], ["C", 0.1667, 0.6667, 0.1256], ["C", 0.3333, 0.0, 0.1256], ["C", 0.1667, 0.1667, 0.1256], ["C", 0.3333, 0.5, 0.1256], ["C", 0.5, 0.8333, 0.1256], ["C", 0.5, 0.3333, 0.1256], ["C", 0.6667, 0.6667, 0.1256], ["C", 0.8333, 0.0, 0.1256], ["C", 0.6667, 0.1667, 0.1256], ["C", 0.8333, 0.5, 0.1256], ["C", 0.0, 0.8333, 0.1256], ["C", 0.0, 0.3333, 0.1256], ["Si", 0.1667, 0.6667, 0.1674], ["Si", 0.3333, 0.0, 0.1674], ["Si", 0.1667, 0.1667, 0.1674], ["Si", 0.3333, 0.5, 0.1674], ["Si", 0.5, 0.8333, 0.1674], ["Si", 0.5, 0.3333, 0.1674], ["Si", 0.6667, 0.6667, 0.1674], ["Si", 0.8333, 0.0, 0.1674], ["Si", 0.6667, 0.1667, 0.1674], ["Si", 0.8333, 0.5, 0.1674], ["Si", 0.0, 0.8333, 0.1674], ["Si", 0.0, 0.3333, 0.1674], ["C", 1.0, 0.5, 0.1812], ["C", 0.1667, 0.8333, 0.1812], ["C", 0.0, 0.0, 0.1812], ["C", 0.1667, 0.3333, 0.1812], ["C", 0.3333, 0.6667, 0.1812], ["C", 0.3333, 0.1667, 0.1812], ["C", 0.5, 0.5, 0.1812], ["C", 0.6667, 0.8333, 0.1812], ["C", 0.5, 1.0, 0.1812], ["C", 0.6667, 0.3333, 0.1812], ["C", 0.8333, 0.6667, 0.1812], ["C", 0.8333, 0.1667, 0.1812], ["Si", 1.0, 0.5, 0.2232], ["Si", 0.1667, 0.8333, 0.2232], ["Si", 0.0, 0.0, 0.2232], ["Si", 0.1667, 0.3333, 0.2232], ["Si", 0.3333, 0.6667, 0.2232], ["Si", 0.3333, 0.1667, 0.2232], ["Si", 0.5, 0.5, 0.2232], ["Si", 0.6667, 0.8333, 0.2232], ["Si", 0.5, 1.0, 0.2232], ["Si", 0.6667, 0.3333, 0.2232], ["Si", 0.8333, 0.6667, 0.2232], ["Si", 0.8333, 0.1667, 0.2232], ["C", 0.1667, 0.6667, 0.2372], ["C", 0.3333, 0.0, 0.2372], ["C", 0.1667, 0.1667, 0.2372], ["C", 0.3333, 0.5, 0.2372], ["C", 0.5, 0.8333, 0.2372], ["C", 0.5, 0.3333, 0.2372], ["C", 0.6667, 0.6667, 0.2372], ["C", 0.8333, 0.0, 0.2372], ["C", 0.6667, 0.1667, 0.2372], ["C", 0.8333, 0.5, 0.2372], ["C", 0.0, 0.8333, 0.2372], ["C", 0.0, 0.3333, 0.2372], ["H", 0.1667, 0.6667, 0.2609], ["H", 0.3333, 0.0, 0.2609], ["H", 0.1667, 0.1667, 0.2609], ["H", 0.3333, 0.5, 0.2609], ["H", 0.5, 0.8333, 0.2609], ["H", 0.5, 0.3333, 0.2609], ["H", 0.6667, 0.6667, 0.2609], ["H", 0.8333, 0.0, 0.2609], ["H", 0.6667, 0.1667, 0.2609], ["H", 0.8333, 0.5, 0.2609], ["H", 0.0, 0.8333, 0.2609], ["H", 0.0, 0.3333, 0.2609], ["O", 0.4809, 0.1058, 0.6985], ["Y", 0.6774, 0.5326, 0.7429], ["Y", 0.1877, 0.53, 0.9333], ["O", 0.0652, 0.6977, 0.6963], ["Er", 0.0349, 0.1772, 0.6757], ["Er", 0.6288, 0.3626, 0.8697], ["O", 0.6664, 0.8535, 0.9615], ["Er", 0.3604, 0.5337, 0.7364], ["O", 0.1565, 0.8152, 0.9633], ["O", 0.2429, 0.5681, 0.8462], ["O", 0.1912, 0.8553, 0.8871], ["Er", 0.4147, 0.2952, 0.6832], ["O", 0.4862, 0.0072, 0.9642], ["O", 0.0104, 0.895, 0.8457], ["O", 0.3162, 0.1426, 0.9642], ["O", 0.0074, 0.0133, 0.6427], ["O", 0.8347, 0.0834, 0.901], ["O", 0.6462, 0.4891, 0.9091], ["O", 0.2502, 0.3765, 0.6994], ["O", 0.6838, 0.3291, 0.6467], ["Y", 0.0847, 0.7033, 0.7455], ["O", 0.4963, 0.5068, 0.963], ["O", 0.4236, 0.3296, 0.8458], ["Y", 0.378, 0.7942, 0.87], ["O", 0.1584, 0.5339, 0.7488], ["O", 0.5692, 0.9305, 0.7774], ["O", 0.3289, 0.6888, 0.6429], ["Y", 0.6431, 0.6875, 0.93], ["O", 0.4104, 0.6123, 0.9004], ["Er", 0.659, 0.0695, 0.9313], ["O", 0.737, 0.2634, 0.8413], ["O", 0.8156, 0.7937, 0.8956], ["Er", 0.5865, 0.0569, 0.8188], ["O", 0.5894, 0.8626, 0.842], ["O", 0.8106, 0.652, 0.9611], ["O", 0.0125, 0.5135, 0.6428], ["O", 0.2098, 0.1567, 0.7934], ["O", 0.1563, 0.0756, 0.6985], ["Er", 0.9567, 0.7112, 0.8797], ["Y", 0.7799, 0.9325, 0.7396], ["Y", 0.343, 0.8689, 0.6752], ["O", 0.4678, 0.9311, 0.9066], ["O", 0.3971, 0.6973, 0.699], ["Y", 0.914, 0.3016, 0.8775], ["O", 0.843, 0.6754, 0.6458], ["O", 0.0021, 0.9943, 0.9637], ["O", 0.1664, 0.3406, 0.9629], ["O", 0.386, 0.9752, 0.8399], ["O", 0.8467, 0.1715, 0.9633], ["O", 0.6047, 0.699, 0.746], ["Er", 0.6096, 0.6922, 0.6766], ["O", 0.1771, 0.8507, 0.6441], ["O", 0.338, 0.1751, 0.6443], ["Y", 0.8307, 0.4764, 0.9369], ["O", 0.8202, 0.5559, 0.8449], ["Y", 0.8059, 0.4207, 0.8025], ["Er", 0.3012, 0.96, 0.9316], ["O", 0.2777, 0.9287, 0.746], ["Y", 0.9989, 0.1406, 0.8009], ["Er", 0.6883, 0.1522, 0.675], ["O", 0.0345, 0.6401, 0.7959], ["Er", 0.0111, 0.1515, 0.9357], ["Y", 0.0135, 0.8655, 0.6749], ["Er", 0.9127, 0.7596, 0.8051], ["Y", 0.5155, 0.0677, 0.7463], ["O", 0.8468, 0.4689, 0.7479], ["Er", 0.5809, 0.7436, 0.7966], ["O", 0.3366, 0.67, 0.9642], ["O", 0.494, 0.4989, 0.6464], ["Er", 0.1859, 0.5179, 0.6735], ["O", 0.8195, 0.909, 0.8013], ["O", 0.3547, 0.1712, 0.9003], ["O", 0.6844, 0.5632, 0.7932], ["O", 0.3737, 0.5296, 0.7895], ["O", 0.6526, 0.505, 0.6954], ["O", 0.9747, 0.1687, 0.8471], ["O", 0.9713, 0.8325, 0.7567], ["Y", 0.9369, 0.3189, 0.7402], ["O", 0.1233, 0.3384, 0.9014], ["Y", 0.4323, 0.3422, 0.7951], ["Y", 0.8559, 0.5098, 0.6749], ["O", 0.0066, 0.4935, 0.9643], ["Er", 0.1673, 0.5342, 0.8002], ["Y", 0.4666, 0.321, 0.9381], ["Y", 0.1613, 0.0562, 0.7464], ["O", 0.4434, 0.3634, 0.7449], ["O", 0.8473, 0.1583, 0.644], ["O", 0.9426, 0.346, 0.6922], ["O", 0.9883, 0.1341, 0.7497], ["O", 0.7226, 0.2753, 0.9047], ["O", 0.664, 0.8385, 0.6426], ["Er", 0.306, 0.4342, 0.8708], ["O", 0.8241, 0.8729, 0.6974], ["O", 0.9621, 0.3311, 0.7929], ["O", 0.9972, 0.5339, 0.9014], ["O", 0.1619, 0.3412, 0.6431], ["Er", 0.8211, 0.9432, 0.8625], ["O", 0.5121, 0.001, 0.6441], ["Er", 0.2499, 0.0471, 0.8585], ["O", 0.6463, 0.317, 0.9635], ["O", 0.7244, 0.1019, 0.7242], ["O", 0.5782, 0.2251, 0.7862]]}, "structure_after_r2scan": {"lattice_angstrom": [[9.228, 5.328, 0.0], [-9.228, 5.328, 0.0], [0.0, 0.0, 45.124]], "sites_fractional": [["Si", 0.0044, 0.5031, 0.6072], ["Si", 0.1686, 0.8376, 0.6074], ["Si", 0.0009, 0.0034, 0.6063], ["Si", 0.1683, 0.3368, 0.6063], ["Si", 0.3342, 0.6725, 0.607], ["Si", 0.3345, 0.1688, 0.6087], ["Si", 0.4995, 0.4992, 0.6089], ["Si", 0.6675, 0.8353, 0.6073], ["Si", 0.5016, 0.9998, 0.607], ["Si", 0.6695, 0.3326, 0.6091], ["Si", 0.8342, 0.6677, 0.6083], ["Si", 0.8382, 0.166, 0.6077], ["C", 0.1676, 0.6704, 0.5931], ["C", 0.3358, 0.0027, 0.5939], ["C", 0.169, 0.1695, 0.5934], ["C", 0.3357, 0.5039, 0.594], ["C", 0.5014, 0.8351, 0.593], ["C", 0.5032, 0.3344, 0.5948], ["C", 0.6671, 0.6664, 0.5945], ["C", 0.8341, 0.0004, 0.5928], ["C", 0.6697, 0.1674, 0.5946], ["C", 0.8343, 0.5005, 0.5947], ["C", 0.0003, 0.8347, 0.594], ["C", 0.0009, 0.3348, 0.5933], ["Si", 0.1668, 0.6674, 0.5515], ["Si", 0.3338, 0.0005, 0.5518], ["Si", 0.1672, 0.1672, 0.5516], ["Si", 0.334, 0.5009, 0.5518], ["Si", 0.5, 0.8335, 0.5514], ["Si", 0.5009, 0.3335, 0.5523], ["Si", 0.6666, 0.6662, 0.5521], ["Si", 0.8333, 0.0, 0.5514], ["Si", 0.6672, 0.1669, 0.552], ["Si", 0.833, 0.4998, 0.5521], ["Si", 0.9997, 0.8332, 0.5518], ["Si", 0.9998, 0.3333, 0.5515], ["C", 0.1667, 0.5, 0.5377], ["C", 0.3333, 0.8333, 0.5377], ["C", 0.1667, 1.0, 0.5377], ["C", 0.3333, 0.3333, 0.5377], ["C", 0.5, 0.6667, 0.5377], ["C", 0.5, 0.1667, 0.5377], ["C", 0.6667, 0.5, 0.5377], ["C", 0.8333, 0.8333, 0.5377], ["C", 0.6667, 1.0, 0.5377], ["C", 0.8333, 0.3333, 0.5377], ["C", 0.0, 0.6667, 0.5377], ["C", 0.0, 0.1667, 0.5377], ["Si", 0.1667, 0.5, 0.4957], ["Si", 0.3333, 0.8333, 0.4957], ["Si", 0.1667, 1.0, 0.4957], ["Si", 0.3333, 0.3333, 0.4957], ["Si", 0.5, 0.6667, 0.4957], ["Si", 0.5, 0.1667, 0.4957], ["Si", 0.6667, 0.5, 0.4957], ["Si", 0.8333, 0.8333, 0.4957], ["Si", 0.6667, 1.0, 0.4957], ["Si", 0.8333, 0.3333, 0.4957], ["Si", 0.0, 0.6667, 0.4957], ["Si", 0.0, 0.1667, 0.4957], ["C", 0.1667, 0.6667, 0.4817], ["C", 0.3333, 0.0, 0.4817], ["C", 0.1667, 0.1667, 0.4817], ["C", 0.3333, 0.5, 0.4817], ["C", 0.5, 0.8333, 0.4817], ["C", 0.5, 0.3333, 0.4817], ["C", 0.6667, 0.6667, 0.4817], ["C", 0.8333, 0.0, 0.4817], ["C", 0.6667, 0.1667, 0.4817], ["C", 0.8333, 0.5, 0.4817], ["C", 0.0, 0.8333, 0.4817], ["C", 0.0, 0.3333, 0.4817], ["Si", 0.1667, 0.6667, 0.4399], ["Si", 0.3333, 0.0, 0.4399], ["Si", 0.1667, 0.1667, 0.4399], ["Si", 0.3333, 0.5, 0.4399], ["Si", 0.5, 0.8333, 0.4399], ["Si", 0.5, 0.3333, 0.4399], ["Si", 0.6667, 0.6667, 0.4399], ["Si", 0.8333, 0.0, 0.4399], ["Si", 0.6667, 0.1667, 0.4399], ["Si", 0.8333, 0.5, 0.4399], ["Si", 0.0, 0.8333, 0.4399], ["Si", 0.0, 0.3333, 0.4399], ["C", 1.0, 0.5, 0.4261], ["C", 0.1667, 0.8333, 0.4261], ["C", 0.0, 0.0, 0.4261], ["C", 0.1667, 0.3333, 0.4261], ["C", 0.3333, 0.6667, 0.4261], ["C", 0.3333, 0.1667, 0.4261], ["C", 0.5, 0.5, 0.4261], ["C", 0.6667, 0.8333, 0.4261], ["C", 0.5, 1.0, 0.4261], ["C", 0.6667, 0.3333, 0.4261], ["C", 0.8333, 0.6667, 0.4261], ["C", 0.8333, 0.1667, 0.4261], ["Si", 1.0, 0.5, 0.3841], ["Si", 0.1667, 0.8333, 0.3841], ["Si", 0.0, 0.0, 0.3841], ["Si", 0.1667, 0.3333, 0.3841], ["Si", 0.3333, 0.6667, 0.3841], ["Si", 0.3333, 0.1667, 0.3841], ["Si", 0.5, 0.5, 0.3841], ["Si", 0.6667, 0.8333, 0.3841], ["Si", 0.5, 1.0, 0.3841], ["Si", 0.6667, 0.3333, 0.3841], ["Si", 0.8333, 0.6667, 0.3841], ["Si", 0.8333, 0.1667, 0.3841], ["C", 0.1667, 0.6667, 0.3701], ["C", 0.3333, 0.0, 0.3701], ["C", 0.1667, 0.1667, 0.3701], ["C", 0.3333, 0.5, 0.3701], ["C", 0.5, 0.8333, 0.3701], ["C", 0.5, 0.3333, 0.3701], ["C", 0.6667, 0.6667, 0.3701], ["C", 0.8333, 0.0, 0.3701], ["C", 0.6667, 0.1667, 0.3701], ["C", 0.8333, 0.5, 0.3701], ["C", 0.0, 0.8333, 0.3701], ["C", 0.0, 0.3333, 0.3701], ["H", 0.1667, 0.6667, 0.3464], ["H", 0.3333, 0.0, 0.3464], ["H", 0.1667, 0.1667, 0.3464], ["H", 0.3333, 0.5, 0.3464], ["H", 0.5, 0.8333, 0.3464], ["H", 0.5, 0.3333, 0.3464], ["H", 0.6667, 0.6667, 0.3464], ["H", 0.8333, 0.0, 0.3464], ["H", 0.6667, 0.1667, 0.3464], ["H", 0.8333, 0.5, 0.3464], ["H", 0.0, 0.8333, 0.3464], ["H", 0.0, 0.3333, 0.3464], ["Si", 0.0026, 0.4979, 0.0005], ["Si", 0.1621, 0.8259, 0.999], ["Si", 0.9972, 0.9938, 0.9994], ["Si", 0.1673, 0.3331, 0.9999], ["Si", 0.3332, 0.6679, 0.9996], ["Si", 0.324, 0.1552, 0.0004], ["Si", 0.4979, 0.5029, 0.9998], ["Si", 0.6656, 0.8378, 0.9982], ["Si", 0.4958, 0.9988, 0.0003], ["Si", 0.6602, 0.3278, 0.0008], ["Si", 0.8304, 0.6631, 0.9981], ["Si", 0.8351, 0.1668, 0.0001], ["C", 0.1657, 0.6642, 0.0143], ["C", 0.3287, 0.9942, 0.0144], ["C", 0.163, 0.1637, 0.0135], ["C", 0.3323, 0.4999, 0.0138], ["C", 0.4997, 0.834, 0.0135], ["C", 0.4937, 0.3304, 0.013], ["C", 0.6664, 0.6687, 0.0125], ["C", 0.8326, 0.9991, 0.0134], ["C", 0.666, 0.1647, 0.0137], ["C", 0.8312, 0.4968, 0.0127], ["C", 0.9964, 0.8279, 0.0131], ["C", 0.0005, 0.3316, 0.0141], ["Si", 0.1667, 0.6665, 0.0557], ["Si", 0.3321, 0.9985, 0.0559], ["Si", 0.1659, 0.1662, 0.0556], ["Si", 0.333, 0.4999, 0.0556], ["Si", 0.5001, 0.8334, 0.0554], ["Si", 0.4984, 0.3327, 0.0555], ["Si", 0.667, 0.6677, 0.0551], ["Si", 0.833, 0.9996, 0.0554], ["Si", 0.6668, 0.1661, 0.0557], ["Si", 0.8333, 0.4998, 0.0553], ["Si", 0.9991, 0.832, 0.0552], ["Si", 0.0003, 0.3329, 0.0558], ["C", 0.1667, 0.5, 0.0696], ["C", 0.3333, 0.8333, 0.0696], ["C", 0.1667, 1.0, 0.0696], ["C", 0.3333, 0.3333, 0.0696], ["C", 0.5, 0.6667, 0.0696], ["C", 0.5, 0.1667, 0.0696], ["C", 0.6667, 0.5, 0.0696], ["C", 0.8333, 0.8333, 0.0696], ["C", 0.6667, 1.0, 0.0696], ["C", 0.8333, 0.3333, 0.0696], ["C", 0.0, 0.6667, 0.0696], ["C", 0.0, 0.1667, 0.0696], ["Si", 0.1667, 0.5, 0.1116], ["Si", 0.3333, 0.8333, 0.1116], ["Si", 0.1667, 1.0, 0.1116], ["Si", 0.3333, 0.3333, 0.1116], ["Si", 0.5, 0.6667, 0.1116], ["Si", 0.5, 0.1667, 0.1116], ["Si", 0.6667, 0.5, 0.1116], ["Si", 0.8333, 0.8333, 0.1116], ["Si", 0.6667, 1.0, 0.1116], ["Si", 0.8333, 0.3333, 0.1116], ["Si", 0.0, 0.6667, 0.1116], ["Si", 0.0, 0.1667, 0.1116], ["C", 0.1667, 0.6667, 0.1256], ["C", 0.3333, 0.0, 0.1256], ["C", 0.1667, 0.1667, 0.1256], ["C", 0.3333, 0.5, 0.1256], ["C", 0.5, 0.8333, 0.1256], ["C", 0.5, 0.3333, 0.1256], ["C", 0.6667, 0.6667, 0.1256], ["C", 0.8333, 0.0, 0.1256], ["C", 0.6667, 0.1667, 0.1256], ["C", 0.8333, 0.5, 0.1256], ["C", 0.0, 0.8333, 0.1256], ["C", 0.0, 0.3333, 0.1256], ["Si", 0.1667, 0.6667, 0.1674], ["Si", 0.3333, 0.0, 0.1674], ["Si", 0.1667, 0.1667, 0.1674], ["Si", 0.3333, 0.5, 0.1674], ["Si", 0.5, 0.8333, 0.1674], ["Si", 0.5, 0.3333, 0.1674], ["Si", 0.6667, 0.6667, 0.1674], ["Si", 0.8333, 0.0, 0.1674], ["Si", 0.6667, 0.1667, 0.1674], ["Si", 0.8333, 0.5, 0.1674], ["Si", 0.0, 0.8333, 0.1674], ["Si", 0.0, 0.3333, 0.1674], ["C", 1.0, 0.5, 0.1812], ["C", 0.1667, 0.8333, 0.1812], ["C", 0.0, 0.0, 0.1812], ["C", 0.1667, 0.3333, 0.1812], ["C", 0.3333, 0.6667, 0.1812], ["C", 0.3333, 0.1667, 0.1812], ["C", 0.5, 0.5, 0.1812], ["C", 0.6667, 0.8333, 0.1812], ["C", 0.5, 1.0, 0.1812], ["C", 0.6667, 0.3333, 0.1812], ["C", 0.8333, 0.6667, 0.1812], ["C", 0.8333, 0.1667, 0.1812], ["Si", 1.0, 0.5, 0.2232], ["Si", 0.1667, 0.8333, 0.2232], ["Si", 0.0, 0.0, 0.2232], ["Si", 0.1667, 0.3333, 0.2232], ["Si", 0.3333, 0.6667, 0.2232], ["Si", 0.3333, 0.1667, 0.2232], ["Si", 0.5, 0.5, 0.2232], ["Si", 0.6667, 0.8333, 0.2232], ["Si", 0.5, 1.0, 0.2232], ["Si", 0.6667, 0.3333, 0.2232], ["Si", 0.8333, 0.6667, 0.2232], ["Si", 0.8333, 0.1667, 0.2232], ["C", 0.1667, 0.6667, 0.2372], ["C", 0.3333, 0.0, 0.2372], ["C", 0.1667, 0.1667, 0.2372], ["C", 0.3333, 0.5, 0.2372], ["C", 0.5, 0.8333, 0.2372], ["C", 0.5, 0.3333, 0.2372], ["C", 0.6667, 0.6667, 0.2372], ["C", 0.8333, 0.0, 0.2372], ["C", 0.6667, 0.1667, 0.2372], ["C", 0.8333, 0.5, 0.2372], ["C", 0.0, 0.8333, 0.2372], ["C", 0.0, 0.3333, 0.2372], ["H", 0.1667, 0.6667, 0.2609], ["H", 0.3333, 0.0, 0.2609], ["H", 0.1667, 0.1667, 0.2609], ["H", 0.3333, 0.5, 0.2609], ["H", 0.5, 0.8333, 0.2609], ["H", 0.5, 0.3333, 0.2609], ["H", 0.6667, 0.6667, 0.2609], ["H", 0.8333, 0.0, 0.2609], ["H", 0.6667, 0.1667, 0.2609], ["H", 0.8333, 0.5, 0.2609], ["H", 0.0, 0.8333, 0.2609], ["H", 0.0, 0.3333, 0.2609], ["O", 0.476, 0.1116, 0.698], ["Y", 0.6963, 0.5528, 0.7427], ["Y", 0.1917, 0.5242, 0.933], ["O", 0.0658, 0.6976, 0.6961], ["Er", 0.04, 0.1816, 0.6739], ["Er", 0.5939, 0.3107, 0.8752], ["O", 0.6687, 0.8512, 0.9612], ["Er", 0.3676, 0.5288, 0.7371], ["O", 0.1604, 0.8165, 0.9632], ["O", 0.2274, 0.5499, 0.8454], ["O", 0.1946, 0.8504, 0.8888], ["Er", 0.4315, 0.3062, 0.6812], ["O", 0.493, 0.0076, 0.9641], ["O", 0.0224, 0.8906, 0.8465], ["O", 0.3132, 0.1346, 0.9638], ["O", 0.0015, 0.0112, 0.6427], ["O", 0.8339, 0.0629, 0.9013], ["O", 0.6445, 0.4712, 0.909], ["O", 0.2717, 0.3792, 0.6981], ["O", 0.6802, 0.3264, 0.6469], ["Y", 0.0859, 0.6903, 0.7454], ["O", 0.5004, 0.5101, 0.9629], ["O", 0.406, 0.3048, 0.8467], ["Y", 0.3768, 0.7801, 0.8701], ["O", 0.1605, 0.5187, 0.7489], ["O", 0.5844, 0.935, 0.7772], ["O", 0.3284, 0.6855, 0.6434], ["Y", 0.6703, 0.6865, 0.9323], ["O", 0.3897, 0.5976, 0.8979], ["Er", 0.6573, 0.0402, 0.9319], ["O", 0.723, 0.253, 0.8431], ["O", 0.8195, 0.7773, 0.894], ["Er", 0.5849, 0.0501, 0.8188], ["O", 0.5875, 0.8566, 0.842], ["O", 0.8162, 0.6461, 0.9612], ["O", 0.0146, 0.5094, 0.6435], ["O", 0.2046, 0.1581, 0.7895], ["O", 0.1241, 0.0598, 0.6996], ["Er", 0.9636, 0.7005, 0.8793], ["Y", 0.7531, 0.9263, 0.7369], ["Y", 0.332, 0.864, 0.675], ["O", 0.4665, 0.9111, 0.9074], ["O", 0.4027, 0.6909, 0.6998], ["Y", 0.9069, 0.2852, 0.878], ["O", 0.839, 0.6673, 0.6455], ["O", 0.9971, 0.9902, 0.9634], ["O", 0.1678, 0.3357, 0.9628], ["O", 0.3875, 0.9697, 0.8402], ["O", 0.8442, 0.1698, 0.963], ["O", 0.6004, 0.6983, 0.7497], ["Er", 0.5995, 0.681, 0.6751], ["O", 0.1717, 0.8486, 0.644], ["O", 0.3346, 0.1743, 0.6445], ["Y", 0.8293, 0.4591, 0.9366], ["O", 0.8508, 0.5682, 0.8419], ["Y", 0.8018, 0.4125, 0.8043], ["Er", 0.3115, 0.9544, 0.9326], ["O", 0.2752, 0.9219, 0.7452], ["Y", 0.9898, 0.1241, 0.8008], ["Er", 0.6753, 0.1449, 0.6725], ["O", 0.0405, 0.6299, 0.7944], ["Er", 0.0056, 0.1495, 0.9371], ["Y", 0.9995, 0.8582, 0.6742], ["Er", 0.9181, 0.745, 0.8072], ["Y", 0.5105, 0.0696, 0.7456], ["O", 0.8506, 0.4648, 0.7447], ["Er", 0.5855, 0.7421, 0.7974], ["O", 0.3348, 0.6687, 0.9639], ["O", 0.4946, 0.4937, 0.6455], ["Er", 0.1944, 0.5135, 0.6739], ["O", 0.8187, 0.8876, 0.8071], ["O", 0.3882, 0.1637, 0.9002], ["O", 0.6902, 0.5515, 0.7934], ["O", 0.3768, 0.5281, 0.791], ["O", 0.652, 0.5023, 0.6952], ["O", 0.9626, 0.1537, 0.8468], ["O", 0.9641, 0.807, 0.758], ["Y", 0.9341, 0.3107, 0.74], ["O", 0.1197, 0.3225, 0.901], ["Y", 0.4333, 0.3395, 0.7945], ["Y", 0.8596, 0.5067, 0.675], ["O", 0.0092, 0.4919, 0.964], ["Er", 0.1617, 0.518, 0.7995], ["Y", 0.4642, 0.3188, 0.9402], ["Y", 0.1393, 0.0323, 0.746], ["O", 0.4614, 0.3806, 0.7464], ["O", 0.8456, 0.1601, 0.6443], ["O", 0.9674, 0.3444, 0.6928], ["O", 0.9618, 0.1092, 0.7508], ["O", 0.7206, 0.2517, 0.9066], ["O", 0.6635, 0.8361, 0.6431], ["Er", 0.2917, 0.4213, 0.8693], ["O", 0.8009, 0.8348, 0.6993], ["O", 0.9569, 0.3188, 0.7931], ["O", 0.9934, 0.5192, 0.9006], ["O", 0.1658, 0.3437, 0.6428], ["Er", 0.8229, 0.929, 0.8618], ["O", 0.5042, 0.9962, 0.644], ["Er", 0.2528, 0.0349, 0.8599], ["O", 0.6438, 0.3186, 0.9642], ["O", 0.7133, 0.0996, 0.7206], ["O", 0.575, 0.2139, 0.7869]]}, "definitions": "The barrier for holes is the channel's valence edge less the insulator's, and that for electrons is the insulator's conduction edge less the channel's. By our own rule, the glass's valence edge passes over one filled level for every 20 anions, which in oxides usually puts it 0.2 to 0.7 eV under the highest, and with nitrogen can put it further. Its conduction edge passes over up to as many empty levels that are spread over fewer than ten atoms.", "notes_on_the_results": {"caveats": ["Half or more of this design's stacks partly crystallised, so its mean barriers aren't those of a wholly amorphous insulator."]}, "run_times": ["r²SCAN and HSE06 on the channel's crystal in our DFT code (8 atoms): 8 s on 16 vCPUs (Intel Xeon).", "melt, quench and vibrations of the glass with PET-MAD, 6 runs (100 atoms): 722 to 1,623 s each on 4 vCPUs (Intel Xeon).", "r²SCAN relaxation of the glass in our DFT code, 6 runs (100 atoms): 269 to 690 s each on 16 vCPUs (Intel Xeon).", "levels of the glass in our DFT code, once with HSE06 and twice with dielectric-dependent PBE0, 6 runs (100 atoms): 216 to 736 s each on 16 vCPUs (AMD EPYC, Intel Xeon).", "melt and quench of the insulator on the channel with PET-MAD, 10 runs (270 atoms): 977 to 1,685 s each on 16 vCPUs (AMD EPYC, Intel Xeon).", "r²SCAN relaxation of the stack in our DFT code, 10 runs (366 atoms): 201 to 440 s each on 16 vCPUs (AMD EPYC, Intel Xeon)."]}